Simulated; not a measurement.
{"formula": "AlSb", "space_group": "F-43m", "property": "point defect", "of": {"defect": "Sb on Al's site"}, "method": {"name": "r²SCAN+rVV10 supercell at one k-point, searched from several starting structures in PBEsol, corrected for its size, and set against HSE06's band edges, with the energies of the states that are stable or nearly so from a larger supercell of 128 atoms", "program": "VASP 6.6.1, with our DFT code for the band edges and the permittivity, and pydefect 0.10.1 for the correction", "known_error": "This sort of defect wasn't checked systematically, but donors' levels deeper than 0.1 eV were 0.4 eV from measured ones on average, and anion vacancies' 0.6 eV; formation energies were 0.5 eV off for Schottky and Frenkel pairs, nearly all in halides, and a like calculation of neutral oxygen vacancies was 0.8 eV off; those tests had no larger supercell."}, "notes": ["Charges from +2 to −4 were calculated, in a supercell of 54 atoms whose images lie 13.1 Å apart. There, at one mean-value k-point, away from Γ, VASP relaxed 24 defect structures with PBEsol, and then, with r²SCAN+rVV10, the best at each charge that the defect held. A relaxation stops, often at its first step in the second functional, once it is predicted to gain under 4 meV more in the first or 8 meV in the second, and that gain is counted. One that runs out of steps may have up to 50 meV left. The size correction (after Kumagai and Oba) uses a static permittivity of 11.4.", "The remaining notes are on the crystal's structure and ground state.", "The gap in r²SCAN+rVV10 is typically 20 to 30% too narrow, by our tests.", "With spin–orbit coupling a gap in r²SCAN+rVV10 is usually too narrow, so it needn't be nearer the real one than the gap without."], "caution": "Some of these results are doubtful; see the notes after them.", "values": {"host_band_gap_eV": 1.76, "stable_charges": [2, 1, 0, -1], "transition_levels": [{"charges": "+2/+1", "above_valence_band_eV": 0.44, "below_conduction_band_eV": 1.32}, {"charges": "+1/0", "above_valence_band_eV": 0.9, "below_conduction_band_eV": 0.86}, {"charges": "0/-1", "above_valence_band_eV": 1.65, "below_conduction_band_eV": 0.11}], "formation_energy_with_fermi_level_at_valence_band_top_eV": {"+2": 0.17, "+1": 0.62, "0": 1.52, "-1": 3.17, "-2": 4.97, "-3": 7.1, "-4": 9.12}, "formation_energy_with_fermi_level_in_mid_gap_eV": 1.5, "growth_for_these_energies": {"favours_the_defect": "most", "chemical_potentials_from_elements_at_0_K_eV": {"Sb": 0.0, "Al": -0.48}, "in_equilibrium_with": ["elemental Sb"]}, "opposite_growth": {"chemical_potentials_from_elements_at_0_K_eV": {"Sb": -0.48, "Al": 0.0}, "in_equilibrium_with": ["elemental Al"], "adds_to_formation_energy_eV": 0.95}, "unpaired_electrons": {"+2": 0, "+1": 1, "0": 0, "-1": 1}, "capture_of_a_carrier": {"charge_before": 0, "captures": "hole", "zero_phonon_line_eV": 0.9, "relaxation_energy_eV": 0.12, "mean_phonon_energy_meV": 29, "huang_rhys_factor": null, "classical_barrier_to_nonradiative_capture_eV": 1.32, "emission_peak_if_radiative_eV": 0.79, "emission_width_at_300_K_eV": 0.19}}, "structure": {"cell": {"a": 6.158}, "sites": [["Al", "4a", 0, 0, 0], ["Sb", "4c", 0.25, 0.25, 0.25]], "relaxed_in": "r²SCAN+rVV10", "starting_structure": "a measured one from the Crystallography Open Database"}, "ground_state": {"method": "r²SCAN+rVV10", "program": "our DFT code", "energy_above_hull_meV_per_atom": 0, "magnetic_order": "none"}, "notes_on_the_results": {"notes": ["Aligned by the mean electrostatic potential, HSE06's valence-band top lies 0.21 eV below r²SCAN+rVV10's, and its conduction-band bottom 0.13 eV above r²SCAN+rVV10's, whose gap is 1.42 eV with the supercell's settings. These values leave out spin–orbit coupling, which narrows the ground state's gap by 0.21 eV. Unless it is said below, a deep level stays put while those edges move, so its depth changes by that edge's shift.", "With r²SCAN+rVV10, VASP also relaxed the states that are stable or nearly so in a larger supercell, of 128 atoms whose images lie 17.4 Å apart, and corrected them likewise. That changed their energies by −0.01 eV at +2, 0.00 eV at +1, +0.02 eV at 0, +0.06 eV at −1, +0.04 eV at −2 and +0.17 eV at −3. The results include those changes, while the structures, the relaxation that follows a capture and any other state's energy are the first cell's. Counting from the valence-band top, the first cell alone gave (+2/+1) at 0.43 eV; (+1/0) at 0.88 eV; (0/−1) at 1.60 eV.", "At a charge of +2, it has 4 Sb at 2.85 Å, where Al had 4 Sb at 2.67 Å. At a charge of +1, with one unpaired electron and 85% of the atoms' spin on five Sb, it has 4 Sb at 2.88 Å, where Al had 4 Sb at 2.67 Å. At a charge of 0, it has 4 Sb at 2.89 to 2.93 Å, where Al had 4 Sb at 2.67 Å. At a charge of −1, with one unpaired electron and 49% of the atoms' spin on one Sb, it has 3 Sb at 2.85 to 2.88 Å and 2 Al at 3.43 Å, where Al had 4 Sb at 2.67 Å, and lies 1.3 Å off the site.", "At a charge of −2 it or the atoms near it can rearrange, but the best such structure that was found misses being stable by 0.04 eV where it comes nearest: it has 1 Al at 2.83 Å and 4 Sb at 2.90 to 3.40 Å, where Al had 4 Sb at 2.67 Å, and lies 1.2 Å off the site, and one Sb atom has moved 1.2 Å away from the defect's site.", "At a charge of 0 the defect can capture a hole from the valence-band top, which frees 0.90 eV. The atoms then move, by 4.2 amu^½ Å in mass-weighted distance, and give 0.12 eV to phonons, so the emission peaks at 0.79 eV. Of that relaxation, 0.02 eV is the correction for the cell's size, mostly for the ions' polarisation beyond it. The motion and its forces are only those within the cell. By the forces that set off that motion, the phonons' mean energy is 29 meV, and so the Huang–Rhys factor is 4.1. That makes the band 0.14 eV wide at half its height in the cold, and 0.19 eV at 300 K. The two states' parabolas cross 1.3 eV up, which is the classical barrier to capture without light. Any error in HSE06's gap passes into these energies. Stiff modes rule the phonons' mean energy, and far softer ones the atoms' motion, so that Huang–Rhys factor can't be trusted. In our tests in GaN, this method's emission peaks were 0.15 to 0.9 eV too low.", "At a charge of −3 and −4, where it isn't stable, the last carriers may be the band's own, which only so small a cell holds near the defect. The size correction reaches 1.8 eV in the first supercell, so the energy at a charge of −4 is less sure. The level (0/−1) lies inside r²SCAN's own conduction band, and would leave the gap if it moved with that edge to HSE06's. The level (0/−1) lies so near the conduction-band bottom that the charge −1 may not be stable. Only the nearest neighbours are listed, so longer bonds may be left out."]}, "run_times": {"this_property": ["Our DFT code, r²SCAN single point, 2 runs (2 atoms): 2 s (6×6×6 k-mesh) and 2 s (9×9×9 k-mesh) on 4 vCPUs (AMD EPYC).", "Our DFT code, r²SCAN single point with band energies, 3 runs (2 atoms): from 2 s (6×6×6 k-mesh, bands at 46 k-points) to 3 s (6×6×6 k-mesh, bands at 19 k-points) on 4 vCPUs (AMD EPYC), summing to 7 s.", "Our DFT code, HSE06 single point with band energies (2 atoms, 6×6×6 k-mesh, bands at 3 k-points): 6 s on 16 vCPUs (AMD EPYC).", "Our DFT code, r²SCAN DFPT Γ-point phonons, permittivity and Born charges with their ground state (2 atoms, 6×6×6 k-mesh, 11×11×11 k-mesh for the density and further k-points of its own for the field's response): 11 s on 4 vCPUs (AMD EPYC).", "pydefect, finite-size charge corrections, 33 runs: 1 to 3 s each on 4 vCPUs, summing to 68 s.", "Its runs, timed or not, include those on the perfect crystal, and any on an element, but not those behind its hull of competing phases."]}}